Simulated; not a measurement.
{"formula": "CaIrAs", "space_group": "Cmcm", "property": "Bader charges", "method": {"name": "r²SCAN, with Bader's analysis of the density", "program": "our DFT code", "known_error": "In our tests on over 100 crystals, our DFT code's and VASP's mean charges of an element differed by 0.01 e in the median, and by about 0.3 e at most, in perchlorates, where our DFT code's match a calculation with all the electrons."}, "notes": ["A Bader charge is not an oxidation state: in a salt it's usually smaller, and in an alloy it also counts how the atoms share the space.", "Our own script averages the atoms' charges, and gives any maximum of the density on a bond between two like atoms of a non-metal or metalloid to those atoms.", "Electrons between the atoms, as in an electride, count as an atom's unless the density has a maximum there.", "The values leave out spin–orbit coupling."], "structure": {"cell": {"a": 3.738, "b": 10.729, "c": 5.677}, "sites": [["Ca", "4c", 0, 0.3145, 0.25], ["Ir", "4a", 0, 0, 0], ["As", "4c", 0, 0.5974, 0.25]], "relaxed_in": "r²SCAN", "starting_structure": "a calculated one from the Alexandria database"}, "values": {"mean_charges_e": {"Ca": 1.37, "Ir": -0.7, "As": -0.67}, "mean_basin_volumes_Å3": {"Ca": 13.0, "Ir": 22.2, "As": 21.7}}, "ground_state": {"method": "r²SCAN", "program": "our DFT code", "energy_above_hull_meV_per_atom": 35, "magnetic_order": "none"}, "run_times": {"this_property": ["Our DFT code, r²SCAN single point with Bader charges (6 atoms, 750 k-points): 23 s on 4 vCPUs (AMD EPYC)."]}}